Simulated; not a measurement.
{"film": "amorphous Ga–Zn oxide (Ga:Zn = 1:1)", "defect": "an oxygen vacancy", "series": "Oxygen vacancies in amorphous Ga–Zn oxide (Ga:Zn = 1:1), from site to site", "method": "Plane-wave PAW DFT in our DFT code, at the one k-point (¼, ¼, ¼) and at the film's own fixed lattice. r²SCAN found the structures, with the middle of a smooth cutoff at 330 eV in the searches and then at 540 eV. HSE06, DD-PBE0 and HISS are single points at those structures, at 510 eV. DD-PBE0 has 1/ε∞ = 0.306 of exact exchange, by the film's calculated ε∞, and HISS is a double range-separated hybrid. An even number of electrons was relaxed without spin, and then tested for a lower magnetic state in r²SCAN, but in the hybrids only at saddles with a narrow gap. \"HSE06, relaxed\" is no single point, but has each structure converged again in HSE06. At each charge DFT relaxed starting structures about the site, and for a full shell that stayed there a learned potential proposed more. The lowest form at the site was taken, which needn't be the lowest in the cell. Where hops were searched, it then settled, step by step, into any lower minimum that it reaches with its electrons kept, either over less than 0.2 eV or, if that minimum is no hop away, by a way no higher than its lowest hop. Values are for the settled form unless they say otherwise. A vacancy lies at that O site of the perfect film which is left over when all O are matched to those by the least movement, so it can move while trapped electrons stay on some of the same metals. An ionised one often settles at another site, and its main level then includes that move. Annealing, which wasn't done, would let an ionised one find lower sites and the glass close up further about it, and so raise its levels. A formation energy has the Fermi level at the conduction edge, counts O from ½O₂ and H from ½H₂ at rest, and has Kumagai and Oba's correction for a charge's images. A level (q/q′) is the Fermi level at which those charges tie. Levels are counted from the same method's conduction edge in the perfect cell, with its atoms at rest, so a negative one is in the gap and a positive one in the band. That edge is at Γ, from a 2×2×2 mesh. Electrons that spread over more than a quarter of the atoms are the band's, and give no value. Atoms' shares and charges, lengths and harmonic wavenumbers are r²SCAN's. A free energy adds the ideal gas and three modes for each atom that comes or goes, and no other change in the film's vibrations or edges. To see whether the glass itself had relaxed, each full shell's form was undone, with any missing O put back in the best of up to 25 holes. A form one hop away wasn't, and may include such a gain. It's the end of one of the lowest few hops, and others may end lower. In, Ga and Zn count as bonded to O within 2.65, 2.35 and 2.5 Å, and to H within 2.45, 2.2 and 2.25. A bond to O is broken or made if it passes that by 0.15 Å on both sides. Coordinates are in Å from the O, the vacant site, the H or the middle of two H.", "film's_making": "The film is modelled by 8 cubic, periodic and stoichiometric cells of 162 atoms, with no surface and no hydrogen of their own. A learned potential cooled each from a melt, at 10 K/ps from 1,900 to 700 K, at no pressure. r²SCAN relaxed the cells to zero pressure, though a cube keeps a shear stress of about 1 GPa, and aged them: it put a vacancy (neutral, and +2) or a proton at each O, or a hydride beside each metal atom, relaxed, undid that and relaxed again, and kept any form that was over 0.04 eV lower with no O–O or metal–metal bond. A wider search can still find lower ones. A sputtered or ALD film isn't made so, and its structure may differ.", "known_errors": "At 34 sites r²SCAN's search was repeated with twice the effort and another seed. Of their 60 forms, 49 kept their energy within 0.05 eV. Seven came out lower, by up to 0.4 eV (about 30% of r²SCAN's gap), and four higher, by up to 0.75. Forms in five compositions were relaxed again in cells eight times as large, in r²SCAN at the lower cutoff and with no new search. Some bare vacancies then gave their electrons to the band, and fell by 0.4 to 1.5 eV (30% of r²SCAN's gap or more), so the small cell can hold forms that a film wouldn't. They were all three neutral ones whose filled level lay within 0.3 eV of the conduction edge, three of 13 from there to 0.7, and seven of nine at +1 within 0.6, but none of 13 deeper forms. With electrons kept at the defect, 39 levels moved by 0.05 eV (root mean square; 4% of that gap), and 81 formation energies by 0.06, but 20 others, in which more than five atoms move over 0.5 Å, by 0.18 (15%). At the same structures, 16 r²SCAN levels differed in VASP by 0.04 eV, and 40 formation energies by 0.07 (root mean squares; 3 and 5% of the gap). From each method's conduction edge, 29 levels lay on average 0.57 eV higher in r²SCAN than in the RPA with G₀W₀'s edge, and 0.40 higher in HSE06 (19 and 14% of G₀W₀'s gap). DD-PBE0's and HISS's differed from the RPA's by 2 and 5% of it (root mean squares), though their gaps are 17% wider. Where the ionised vacancy barely stays at its site, how far it settles depends on the search. ", "lab_check": "We found no measured thermodynamic level or formation energy of this defect in an amorphous film, so those and their trends with composition are unchecked. In crystalline ZnO, each method makes the vacancy deep, with no stable +1 charge, as is observed. Its filled level's depth there was 32% (1.0 eV) less than its absorption peak's energy in HSE06, which misses our bar of 0.8 eV, and 9 to 11% less in DD-PBE0 and HISS. With no bar set, 53 neutral vacancies' filled levels in amorphous InGaZnO₄ were compared with the mean optical depths of states in two sorts of transistor, which were put down to vacancies only by comparison with DFT. On average HSE06's were 17 and 31% too shallow, DD-PBE0's 36 and 13% too deep, and HISS's within 15%. HSE06's gap of amorphous InGaZnO₄ is 21% under measured ones, and DD-PBE0's and HISS's are 8 to 9% over.", "cell": {"atoms": "Ga36 Zn36 O90", "side_Å": 12.66, "film's_density_g/cm³": 5.17}, "site": "cell 6, site 107 (Ga2Zn), an O that was chosen at random, apart from its cell's others", "that_O_in_the_perfect_film": {"its_metals_(and_how_many_O_each_has)": "Ga at 1.80 Å (4 O), Ga at 1.83 Å (4 O), Zn at 1.95 Å (4 O)", "Bader_charge_e": -1.31, "electron's_potential_energy_over_the_mean_at_O_eV": -0.08, "atoms_within_3.5_Å_xyz": "O 0.00 0.00 0.00; Ga -1.33 -1.22 -0.07; Ga -0.51 1.61 0.70; Zn 1.71 -0.91 -0.22; O 1.31 2.18 0.71; O -1.61 -1.45 -1.88; O -2.78 -0.41 0.66; O 2.82 0.32 -1.15; O 0.12 -0.86 2.94; O -0.83 -2.95 0.46; O 1.40 -1.91 -2.04; O -0.98 3.04 -0.40; O -1.41 1.81 2.27; Ga -0.12 -1.41 -2.93; O 2.16 -2.31 1.10"}, "cell's_gap_eV": {"r²SCAN": 1.76, "HSE06": 2.97, "DD-PBE0": 4.23, "HISS": 3.91, "HSE06, relaxed": 2.98}, "calculated_static_permittivity_in_the_correction": 10.8, "charges": [{"charge": "+2", "starting_structures": "28, of which 3 went to another place or bonding", "film's_change": {"furthest_move": "O by 1.14 Å", "move_over_0.5_Å": "8 O and 2 Zn", "bonds_broken": "3 Ga–O and 2 Zn–O", "bonds_made": "3 Ga–O and 2 Zn–O"}, "atoms_within_3.5_Å_xyz": "O -1.76 0.10 0.69; Ga -1.43 -1.39 -0.20; Ga -0.83 1.68 0.80; O 1.07 1.74 0.56; Zn 2.24 -1.27 -0.32; O -1.46 -1.50 -2.00; O 0.21 -0.72 2.86; O -0.70 -2.97 0.48; O 2.95 0.17 -1.20; O 1.48 -1.99 -2.07; O -1.14 3.12 -0.30; Ga 1.76 2.75 -0.89; Ga 0.03 -1.50 -3.05", "formation_energy_eV": {"r²SCAN": 4.33, "HSE06": 4.75, "DD-PBE0": 5.89, "HISS": 5.85, "HSE06, relaxed": 4.77}, "of_which_the_images'_correction_in_r²SCAN_eV": 0.58, "a_lower_form_one_hop_away": {"hop": "the vacancy moves", "barrier_in_r²SCAN_eV": 0.21, "formation_energy_eV": {"r²SCAN": 4.03, "HSE06": 4.39, "DD-PBE0": 5.51, "HISS": 5.43, "HSE06, relaxed": 4.41}}}, {"charge": "+1", "starting_structures": "4, of which 1 gave electrons to the conduction band", "trapped_electrons": {"of_the_highest_filled_level": "Ga with 3 O has 24% (and gains 0.44 e), Zn with 3 O has 20% (and gains 0.27 e)", "closest_of_those_metals": "Ga–Zn at 2.58 Å, against 3.06 in the perfect film"}, "film's_change": {"furthest_move": "O by 1.07 Å", "move_over_0.5_Å": "1 O and 1 Ga", "bonds_broken": "2 Ga–O", "bonds_made": "1 Ga–O"}, "trapped_electrons'_Kohn–Sham_level_eV": {"r²SCAN": -1.26, "HSE06": -2.06, "DD-PBE0": -3.22, "HISS": -2.78, "HSE06, relaxed": -1.97}, "formation_energy_eV": {"r²SCAN": 4.18, "HSE06": 4.36, "DD-PBE0": 5.0, "HISS": 5.11, "HSE06, relaxed": 4.37}, "of_which_the_images'_correction_in_r²SCAN_eV": 0.15}, {"charge": "0", "starting_structures": "26", "trapped_electrons": {"of_the_highest_filled_level": "Ga with 3 O has 22% (and gains 0.69 e), Zn with 3 O has 21% (and gains 0.46 e)", "closest_of_those_metals": "Ga–Zn at 2.34 Å, against 3.06 in the perfect film"}, "film's_change": {"furthest_move": "O by 0.99 Å", "move_over_0.5_Å": "1 O and 1 Ga", "bonds_broken": "2 Ga–O", "bonds_made": "1 Ga–O"}, "atoms_within_3.5_Å_xyz": "Ga -0.71 -1.16 -0.08; Zn 1.60 -0.92 -0.27; Ga -0.87 1.59 0.80; O -1.91 0.05 0.76; O 1.08 1.84 0.62; O -1.48 -1.41 -1.81; O 0.17 -0.80 2.96; O 2.91 0.13 -1.12; O -0.76 -3.01 0.45; O -1.12 3.05 -0.34; Ga -0.08 -1.44 -2.98; O 1.47 -2.01 -2.22; Ga 1.74 2.76 -0.89; O 2.26 -2.35 1.10", "trapped_electrons'_Kohn–Sham_level_eV": {"r²SCAN": -0.76, "HSE06": -1.44, "DD-PBE0": -2.52, "HISS": -1.98, "HSE06, relaxed": -1.47}, "formation_energy_eV": {"r²SCAN": 3.64, "HSE06": 3.49, "DD-PBE0": 3.62, "HISS": 3.9, "HSE06, relaxed": 3.49}}], "level_(+2/0)_from_the_conduction_edge_eV": {"r²SCAN": -0.35, "HSE06": -0.63, "DD-PBE0": -1.14, "HISS": -0.97, "HSE06, relaxed": -0.64}, "that_level_with_the_lower_forms_one_hop_away_eV": {"r²SCAN": -0.2, "HSE06": -0.45, "DD-PBE0": -0.94, "HISS": -0.76, "HSE06, relaxed": -0.46}, "stable_charge_at_the_conduction_edge,_before_any_hop": {"r²SCAN": "0", "HSE06": "0", "DD-PBE0": "0", "HISS": "0", "HSE06, relaxed": "0"}, "those_methods_agree_on_it": true, "levels_with_every_charge_at_the_chosen_site_eV": {"(+2/+1)": {"r²SCAN": -0.15, "HSE06": -0.38, "DD-PBE0": -0.89, "HISS": -0.74, "HSE06, relaxed": -0.4}, "(+1/0)": {"r²SCAN": -0.55, "HSE06": -0.87, "DD-PBE0": -1.38, "HISS": -1.21, "HSE06, relaxed": -0.88}}, "correlation_energy_U_there,_the_second_electron's_level_less_the_first's_eV": {"r²SCAN": -0.4, "HSE06": -0.48, "DD-PBE0": -0.49, "HISS": -0.48, "HSE06, relaxed": -0.48}, "notes": ["At charge +2, it settled further once its search was pooled with another in this cell."], "note_on_the_runs": "A run of rough relaxations has up to four, with the time of all and the steps of the longest.", "run_times": ["rough r²SCAN relaxations of a search, in our DFT code, 34 runs (161 to 162 atoms): 56 to 1,773 s each on 4 vCPUs (AMD EPYC, AMD EPYC 9755, Intel Xeon).", "relaxations with a learned potential, and not DFT, 2 runs (161 atoms): 5 to 6 s each on one shared H100.", "r²SCAN relaxation and single point, in our DFT code, 5 runs (161 to 162 atoms): 141 to 1,223 s each on 8 vCPUs (AMD EPYC, AMD EPYC 9755, Intel Xeon).", "single points in HSE06, DD-PBE0, HISS, with the search for lower states, in our DFT code, 4 runs (161 to 162 atoms): 42 to 174 s each on one H100.", "HSE06 relaxation and single point, in our DFT code, 4 runs (161 to 162 atoms): 20 to 63 s each on one H100.", "the molecule O₂ in each method, in our DFT code (2 atoms): 79 s on one H200.", "r²SCAN force constants by finite differences, in our DFT code (162 atoms): 206 s on 8 vCPUs (Intel Xeon).", "single points in r²SCAN, HSE06, DD-PBE0, HISS, with the search for lower states, in our DFT code (162 atoms): 131 s on one H100.", "single points in HSE06, with the search for lower states, in our DFT code (162 atoms): 38 s on one H100."]}